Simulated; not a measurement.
{"formula": "Sr2SnGe3", "space_group": "Pnma", "property": "relaxed structure and formation energy", "method": {"name": "r²SCAN", "program": "dft", "known_error": "On alloys and other crystals with few anions or none in our tests, it missed measured formation enthalpies by 0.05 eV per atom and volumes by 1.5% on average. Its competing phases and elements may have used any of our builds. Put on one zero, their energies agreed within 0.13 meV per atom in nine of ten, but about one magnetic run in fifty ended in another state."}, "notes": ["A learned potential took the relaxation's first steps, and DFT finished it. No distortion of lower symmetry was looked for, except any that an order of spins or orbitals brings, so the crystal may be unstable against one.", "The values with spin–orbit coupling rest on a further run, with no atom moved. All the others leave it out.", "The hull is built from a list of measured and predicted phases of these elements, in the same method. Most of those were relaxed by a learned potential and then loosely by DFT, which in a few left the potential's cell as it was.", "The states at the Fermi level are averaged over about 0.1 eV.", "A label such as Sr1 counts that element's sites, in the structure's order.", "The formation energy is relative to fcc Sr (ferromagnetic in r²SCAN, unlike the real metal; the moments lower that metal by about 8 meV per Sr atom), grey Sn and diamond Ge.", "Our list of phases has no other structure of this formula, so none was compared.", "r²SCAN puts grey tin, the reference for Sn, about 0.1 eV per atom too far below white tin, the metal (against the real difference in Mehl et al., arXiv:2010.07168). So a metal's formation energy can be about 0.1 eV too high for each Sn atom, as our fit to measured intermetallics also finds, with a wide scatter. That changes its energy above the hull only where elemental Sn is a competing phase."], "structure": {"cell": {"a": 7.184, "b": 4.74, "c": 19.232}, "sites": [["Sr", "4c", 0.1634, 0.25, 0.084], ["Sr", "4c", 0.1904, 0.25, 0.2964], ["Sn", "4c", 0.4565, 0.25, 0.9338], ["Ge", "4c", 0.1336, 0.25, 0.6935], ["Ge", "4c", 0.2305, 0.25, 0.4653], ["Ge", "4c", 0.486, 0.25, 0.6876]], "relaxed_in": "r²SCAN", "before_relaxation": {"source": "a calculated one from the Alexandria database", "space_group": "Pnma", "cell": {"a": 7.204, "b": 4.806, "c": 19.264}, "sites": [["Sr", "4c", 0.1648, 0.25, 0.0835], ["Sr", "4c", 0.1811, 0.25, 0.2964], ["Sn", "4c", 0.4564, 0.25, 0.9343], ["Ge", "4c", 0.1405, 0.25, 0.6939], ["Ge", "4c", 0.2341, 0.25, 0.4639], ["Ge", "4c", 0.4966, 0.25, 0.6846]]}}, "values": {"formation_energy_eV_per_atom": -0.515, "energy_above_hull_meV_per_atom": 65, "cohesive_energy_eV_per_atom": 3.6, "band_gap_eV": 0.0, "states_at_fermi_level_per_eV_per_atom": 0.26, "unenhanced_sommerfeld_coefficient_mJ_per_K2_per_mol_of_atoms": 0.6, "density_g_per_cm3": 5.19, "volume_Å3_per_atom": 27.29, "magnetic_order": "none", "formation_energy_with_spin_orbit_eV_per_atom": -0.515, "band_gap_with_spin_orbit_eV": 0.0, "states_at_fermi_level_with_spin_orbit_per_eV_per_atom": 0.26, "dimensions_of_bonding": 3, "is_polar": false, "nearest_neighbours_Å": {"Ge–Ge": 2.52, "Sn–Ge": 2.76, "Sr–Ge": 3.25}, "neighbours": {"Sr1": "7 Ge at 3.25 to 3.49 Å and 3 Sn (1 at 3.57 and 2 at 3.63 Å) [1 more Ge at 4.18 Å]", "Sr2": "9 Ge at 3.26 to 3.41 Å and 2 Sn at 3.70 Å", "Sn": "4 Ge (2 at 2.76 and 2 at 2.79 Å), 2 Sn at 3.53 Å and 5 Sr (1 at 3.57, 2 at 3.63 and 2 at 3.70 Å)", "Ge1": "2 Ge at 2.52 and 2.53 Å, 1 Sn at 2.76 Å and 6 Sr (2 at 3.33, 2 at 3.34 and 2 at 3.49 Å)", "Ge2": "3 Sn (1 at 2.76 and 2 at 2.79 Å) and 4 Sr (1 at 3.25, 1 at 3.26 and 2 at 3.38 Å)", "Ge3": "2 Ge at 2.52 and 2.53 Å (112° apart) and 6 Sr (2 at 3.28, 2 at 3.33 and 2 at 3.41 Å)"}, "lowest_mixture_of_other_formulas": [{"formula": "SrGe2", "space_group": "P-3m1", "share_of_atoms": 0.75, "formation_energy_eV_per_atom": -0.572, "structure_is_from": "the Materials Project"}, {"formula": "SrSn2", "space_group": "P6_3mc", "share_of_atoms": 0.25, "formation_energy_eV_per_atom": -0.604, "structure_is_by_analogy": true}], "energy_above_that_mixture_meV_per_atom": 65}, "notes_on_the_results": {"notes": ["No moments survive from a start with parallel spins."]}, "run_times": {"relaxation_and_ground_state": ["The learned potential PET-MAD, first guess at the structure, which DFT may not use (24 atoms): 11 s on 4 vCPUs (Intel Xeon).", "r²SCAN single point, 2 runs (24 atoms): 30 s (16 k-points, spin-polarised) and 38 s (48 k-points, light settings) on 4 vCPUs (Intel Xeon).", "r²SCAN single point, 2 runs (24 atoms): 24 s (140 k-points) and 25 s (48 k-points, spin-polarised, light settings) on 16 vCPUs (Intel Xeon).", "r²SCAN relaxation (24 atoms, 80 k-points, 8 steps): 63 s on 16 vCPUs (Intel Xeon).", "r²SCAN single point with band energies (24 atoms, 70 k-points, bands at 102 k-points): 70 s on 16 vCPUs (Intel Xeon).", "r²SCAN single point with density of states (24 atoms, 30 k-points, 240-point k-mesh for the density of states): 24 s on 16 vCPUs (Intel Xeon).", "r²SCAN+SOC single point with density of states (24 atoms, 30 k-points, 240-point k-mesh for the density of states): 2.2 min on 16 vCPUs (Intel Xeon).", "Together these used 96 vCPU-minutes."]}}